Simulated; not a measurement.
{"formula": "GdAgO2", "space_group": "P6_3/mmc", "property": "Mössbauer parameters", "of": {"nucleus": "155Gd"}, "method": {"name": "r²SCAN", "program": "dft", "known_error": "In our tests its isomer shifts missed 17 measured ones by 0.02 mm/s on average, of a range of 0.7."}, "notes": ["The parameters are for atoms at rest. Velocities are for the γ ray of 86.5 keV. The coupling is eQVzz, for the ground level's tabulated quadrupole moment Q of +1270 mb (Stone, IAEA, INDC(NDS)-0833, 2021).", "The isomer shift is against a source in SmPd₃, from the density at the nucleus by a straight line that is fitted to the measured shifts of 17 sites. Thirteen of those sites are in closely related silicides, and none is in an oxide. In our tests on three metals, Vzz was 0.4 to 1.6 times the measured one.", "Spin–orbit coupling is left out, which can move the gradients at and beside Gd. In our tests it moved some heavy elements' by next to nothing, and Bi's in Bi₂Se₃ by over half.", "The gradients are those of the magnetic state, whose order, uneven filling of the orbitals or slight distortion can give a site a gradient or an asymmetry that the structure's symmetry forbids.", "The remaining notes are on the crystal's structure and ground state.", "The gap in r²SCAN is typically 20 to 30% too narrow, by our tests.", "r²SCAN can choose the wrong magnetic order, or give one to a crystal that really has none."], "structure": {"cell": {"a": 3.58, "c": 12.41}, "sites": [["Ag", "2c", "1/3", "2/3", 0.25], ["Gd", "2a", 0, 0, 0], ["O", "4f", "1/3", "2/3", 0.0845]], "relaxed_in": "r²SCAN", "starting_structure": "a calculated one from the Open Quantum Materials Database"}, "values": {"sites": {"Gd": {"isomer_shift_mm_per_s": 0.53, "quadrupole_coupling_mm_per_s": 10.79, "Vzz_1e21_V_per_m2": 24.5, "asymmetry": 0.0, "Vzz_axis": "along c"}}}, "ground_state": {"method": "r²SCAN", "program": "dft", "energy_above_hull_meV_per_atom": 4, "magnetic_order": "antiferromagnetic"}, "notes_on_the_results": {"notes": ["No hyperfine field is given, since in our tests at Eu and Gd its contact part was 3 to 8 times the whole measured field."]}, "run_times": {"this_property": ["r²SCAN single point with electric field gradients (16 atoms, 162 k-points, spin-polarised): 25 s on 16 vCPUs (Intel Xeon)."]}}